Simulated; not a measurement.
{"formula": "Cs2ZnZr2F12·6H2O", "space_group": "P2_1/c", "property": "electric field gradients and quadrupole couplings", "method": {"name": "r²SCAN", "program": "dft", "known_error": "In our tests on 74 crystals, 83 quadrupole couplings of various elements lay typically 10% from the measured ones, and within 25% four times in five, though small ones can be far off."}, "notes": ["The gradients are for atoms at rest. Vzz is the tensor's principal value of largest size. A coupling is the size of eQVzz/h, for the isotope's tabulated quadrupole moment Q (Stone, IAEA, INDC(NDS)-0833, 2021). A site's number counts its element's sites in the structure's order.", "Our tests had no ²H. Where water or a CH₃, NH₃ or NH₄ group turns, a measured coupling is an average, and can be far smaller.", "The remaining notes are on the crystal's structure and ground state.", "The gap in r²SCAN is typically 20 to 30% too narrow, by our tests."], "caution": "Some of these results are doubtful; see the notes after them.", "structure": {"cell": {"a": 6.927, "b": 10.362, "c": 13.235, "beta": 115.96}, "sites": [["Cs", "4e", 0.4186, 0.2109, 0.4295], ["Zn", "2a", 0, 0, 0], ["Zr", "4e", 0.1734, 0.0157, 0.6501], ["O", "4e", 0.0753, 0.6211, 0.6389], ["O", "4e", 0.1538, 0.6212, 0.4299], ["O", "4e", 0.2872, 0.1047, 0.083], ["H", "4e", 0.0533, 0.6857, 0.3808], ["H", "4e", 0.1071, 0.5787, 0.7102], ["H", "4e", 0.1651, 0.6987, 0.6562], ["H", "4e", 0.2093, 0.5719, 0.3852], ["H", "4e", 0.2783, 0.1733, 0.1314], ["H", "4e", 0.4212, 0.0578, 0.1256], ["F", "4e", 0.0164, 0.6126, 0.0085], ["F", "4e", 0.0898, 0.007, 0.3232], ["F", "4e", 0.1664, 0.211, 0.686], ["F", "4e", 0.3028, 0.6636, 0.1997], ["F", "4e", 0.3396, 0.0242, 0.8243], ["F", "4e", 0.4228, 0.0525, 0.6188]], "relaxed_in": "r²SCAN", "starting_structure": "a measured one from the Crystallography Open Database"}, "values": {"sites": {"Cs": {"Vzz_1e21_V_per_m2": 4.33, "asymmetry": 0.86, "isotope": "133Cs", "quadrupole_coupling_size_MHz": 0.359, "highest_NQR_line_MHz": 0.071}, "Zn": {"Vzz_1e21_V_per_m2": 1.33, "asymmetry": 0.95, "Vzz_axis": "at 65° to its shortest bond (to O)", "isotope": "67Zn", "quadrupole_coupling_size_MHz": 3.91, "highest_NQR_line_MHz": 1.04}, "Zr": {"Vzz_1e21_V_per_m2": 5.63, "asymmetry": 1.0, "isotope": "91Zr", "quadrupole_coupling_size_MHz": 24.0, "highest_NQR_line_MHz": 6.34}, "O1": {"Vzz_1e21_V_per_m2": -14.3, "asymmetry": 0.65, "isotope": "17O", "quadrupole_coupling_size_MHz": 8.83, "highest_NQR_line_MHz": 2.48}, "O2": {"Vzz_1e21_V_per_m2": -13.0, "asymmetry": 0.79, "isotope": "17O", "quadrupole_coupling_size_MHz": 8.06, "highest_NQR_line_MHz": 2.21}, "O3": {"Vzz_1e21_V_per_m2": -13.5, "asymmetry": 0.73, "isotope": "17O", "quadrupole_coupling_size_MHz": 8.37, "highest_NQR_line_MHz": 2.31}, "H1": {"Vzz_1e21_V_per_m2": 3.48, "asymmetry": 0.1, "isotope": "2H", "quadrupole_coupling_size_MHz": 0.241, "highest_NQR_line_MHz": 0.187}, "H2": {"Vzz_1e21_V_per_m2": 3.68, "asymmetry": 0.13, "isotope": "2H", "quadrupole_coupling_size_MHz": 0.255, "highest_NQR_line_MHz": 0.199}, "H3": {"Vzz_1e21_V_per_m2": 3.39, "asymmetry": 0.13, "isotope": "2H", "quadrupole_coupling_size_MHz": 0.234, "highest_NQR_line_MHz": 0.183}, "H4": {"Vzz_1e21_V_per_m2": 3.49, "asymmetry": 0.11, "isotope": "2H", "quadrupole_coupling_size_MHz": 0.241, "highest_NQR_line_MHz": 0.187}, "H5": {"Vzz_1e21_V_per_m2": 3.58, "asymmetry": 0.11, "isotope": "2H", "quadrupole_coupling_size_MHz": 0.247, "highest_NQR_line_MHz": 0.192}, "H6": {"Vzz_1e21_V_per_m2": 3.49, "asymmetry": 0.11, "isotope": "2H", "quadrupole_coupling_size_MHz": 0.241, "highest_NQR_line_MHz": 0.188}, "F1": {"Vzz_1e21_V_per_m2": 4.67, "asymmetry": 0.24}, "F2": {"Vzz_1e21_V_per_m2": 2.22, "asymmetry": 0.2}, "F3": {"Vzz_1e21_V_per_m2": 4.87, "asymmetry": 0.86}, "F4": {"Vzz_1e21_V_per_m2": 4.97, "asymmetry": 0.81}, "F5": {"Vzz_1e21_V_per_m2": -4.78, "asymmetry": 0.71}, "F6": {"Vzz_1e21_V_per_m2": -1.57, "asymmetry": 0.96}}}, "ground_state": {"method": "r²SCAN", "program": "dft", "energy_above_hull_meV_per_atom": 0, "magnetic_order": "none"}, "notes_on_the_results": {"notes": ["Where the asymmetry is near 1, Vzz's sign and axis say little."]}, "run_times": {"this_property": ["r²SCAN single point with electric field gradients (70 atoms, 54 k-points): 28 s on 16 vCPUs (AMD EPYC)."]}}